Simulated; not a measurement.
{"formula": "LiBa2Fe2N3", "space_group": "C2/c", "property": "magnetic ground state among collinear orders", "method": {"name": "r²SCAN", "program": "dft", "known_error": "On insulators without a U in our tests, it told rightly whether a magnet has a net moment or is an antiferromagnet in 124 of 135, missed measured ordered moments by 0.4 μB on average, and gave an order to 9 of 22 that really have none. Its competing phases and elements may have used one too. Put on one zero, their energies agreed within 0.13 meV per atom in nine of ten, but about one magnetic run in fifty ended in another state."}, "notes": ["The moments are spins alone, and a site's is that within a sphere whose radius is about 0.4 of its atom's shortest bond.", "A label such as N2 counts that element's sites, in the structure's order."], "caution": "Some of these results are doubtful; see the notes after them.", "values": {"magnetic_order": "antiferromagnetic", "kind_of_order_is_decided_in_this_method": true, "net_moment_μB_per_formula_unit": 0.0, "site_moments_μB": {"Fe": [2.48, -2.48], "N2": [0.04, -0.04]}, "list_of_orders": [{"order": "the ground state's order (spins opposed in all of the Fe–Fe pairs at 2.43 Å, all at 2.74 Å, none at 4.83 Å and all at 5.37 Å)", "energy_meV_per_magnetic_atom": -477}, {"order": "spins opposed in all of the Fe–Fe pairs at 2.43 Å, all at 2.74 Å, all at 4.83 Å and half at 5.37 Å", "energy_meV_per_magnetic_atom": -475}, {"order": "spins opposed in all of the Fe–Fe pairs at 2.43 Å, all at 2.74 Å, none at 4.83 Å and none at 5.37 Å", "energy_meV_per_magnetic_atom": -475}, {"order": "spins opposed in all of the Fe–Fe pairs at 2.43 Å, none at 2.74 Å, none at 4.83 Å and half at 5.37 Å", "energy_meV_per_magnetic_atom": -279}, {"order": "parallel spins", "energy_meV_per_magnetic_atom": 0}]}, "structure": {"cell": {"a": 6.877, "b": 11.785, "c": 6.779, "beta": 92.52}, "sites": [["Li", "4e", 0, 0.187, 0.25], ["Ba", "8f", 0.2461, 0.0689, 0.9018], ["Fe", "8f", 0.1347, 0.294, 0.6069], ["N", "4e", 0, 0.5991, 0.25], ["N", "8f", 0.1368, 0.1449, 0.5017]], "relaxed_in": "r²SCAN", "starting_structure": "a calculated one from the Materials Project"}, "ground_state": {"method": "r²SCAN", "program": "dft", "energy_above_hull_meV_per_atom": 0}, "notes_on_the_results": {"notes": ["By their coarse meshes of k-points, the list's energies can be several meV off.", "Spins are opposed in all of the Fe–Fe pairs at 2.43 Å and in all at 2.74 Å. The spins form alternating (1 1 −1) layers, 2.0 to 2.5 Å apart.", "This is the lowest state found from 27 collinear starts. The list's distances and energies, per Fe, are from rougher runs with fewer k-points, on one structure close to the final one. With the two compared states relaxed and with the full k-points, this state lies 432 meV per Fe below parallel spins. The list leaves out further states, from −276 up. In the list, the states at −279 and 0 are metals.", "Without a U, the gap in r²SCAN of a compound with moments on an open d shell can be several times too narrow."]}}